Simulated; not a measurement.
{"formula": "Sc2GaAlC", "space_group": "P4/mmm", "property": "orbital make-up of the electronic states", "method": {"name": "r²SCAN, with Löwdin's projections of the states", "program": "our DFT code", "known_error": "In our tests on 61 crystals, our DFT code and VASP agreed within 0.05 eV on a centre and 1 point on a share nine times in ten, but another choice of orbitals often changes a share by 10 to 60% of itself, and typically moves a centre by 0.1 eV, or by 0.3 for an early metal's d and 0.7 for a metal's p."}, "notes": ["Our DFT code projects the states on free atoms' orbitals, made orthogonal by Löwdin's method, and our own script averages over energy, so counts and shares are approximate.", "A shell's centre is the mean energy of the middle 80% of its filled states, over all its element's atoms, and its marks are the means around their 10% and 90% points. Its count includes its share of the bonds, so a formally empty shell has one too.", "Energies are from the Fermi level, and states are counted down to −17 eV. A shell may have gaps between its marks, so its centre is a mean and needn't be a level. Weight in a distant band can pull a mark far out, and the centre too.", "Densities of states are of both spins, and are converged to about 5%, except beside narrow peaks and in dips. Those at the Fermi level are averaged over about 0.1 eV, so beside a steep edge they take in its tail.", "The rest of the states lies in shells that aren't named, such as most elements' outer s, or in no orbital, as between the atoms. Most metals' empty p shells aren't projected on, so their neighbours' counts and shares take in part of that weight.", "The d shell of Sc is wide enough to take in part of the neighbours' states, so its weight in the filled states and at the Fermi level can be too high."], "structure": {"cell": {"a": 4.525, "c": 3.913}, "sites": [["Sc", "2e", 0, 0.5, 0.5], ["Ga", "1a", 0, 0, 0], ["Al", "1c", 0.5, 0.5, 0], ["C", "1d", 0.5, 0.5, 0.5]], "relaxed_in": "r²SCAN", "starting_structure": "a calculated one from the Alexandria database"}, "values": {"filled_shells": {"Sc 3d": {"electrons_per_atom": 1.8, "centre_eV": -2.43, "lower_mark_eV": -7.1, "upper_mark_eV": -0.5}, "Ga 4s": {"electrons_per_atom": 1.2, "centre_eV": -6.38, "lower_mark_eV": -7.6, "upper_mark_eV": -3.3}, "Ga 4p": {"electrons_per_atom": 2.6, "centre_eV": -1.98, "lower_mark_eV": -5.0, "upper_mark_eV": -0.6}, "Al 3p": {"electrons_per_atom": 1.9, "centre_eV": null, "lower_mark_eV": null, "upper_mark_eV": -1.6}, "C 2p": {"electrons_per_atom": 3.7, "centre_eV": -3.67, "lower_mark_eV": -6.5, "upper_mark_eV": -1.5}}, "states_at_the_fermi_level_per_eV_per_atom": 0.12, "mean_states_per_eV_per_atom_in_ranges_from_the_fermi_level": {"−1.5 to 0 eV": 0.4, "−0.3 to 0 eV": 0.18, "0 to 0.3 eV": 0.11, "0 to 1.5 eV": 0.5}, "shares_at_the_fermi_level_percent": {"Sc 3d": 58, "Ga 4p": 20, "Al 3p": 7, "C 2p": 6, "the rest": 9}, "states_at_the_fermi_level_per_eV_per_atom_of_its_element": {"Sc 3d": 0.17, "Ga 4s": 0.002, "Ga 4p": 0.12, "Al 3p": 0.041, "C 2p": 0.034}}, "ground_state": {"method": "r²SCAN", "program": "our DFT code", "energy_above_hull_meV_per_atom": 43, "magnetic_order": "none"}, "notes_on_the_results": {"notes": ["Part of Al 3p lies far down, among the s bands, which pull its lower mark down to −11.4 eV, and can pull its centre too, which comes out at −4.96 eV, so neither is given as a value.", "Within 1.5 eV of the Fermi level the density of states, per eV and atom and averaged over about 0.1 eV, is highest (0.88) at +1.40 eV. Within 1.5 eV of the Fermi level it is lowest (0.090) at +0.10 eV."]}, "run_times": {"this_property": ["Our DFT code, r²SCAN single point with density of states (5 atoms, 576 k-points, 3,825-point k-mesh for the density of states): 37 s on 4 vCPUs (Intel Xeon)."]}}